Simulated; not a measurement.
{"formula": "Zr3CoRu2", "space_group": "P4/mmm", "property": "relaxed structure and formation energy", "method": {"name": "r²SCAN", "program": "dft", "known_error": "On magnetic metals in our tests, it missed measured formation enthalpies by 0.08 eV per atom and volumes by 2% on average. Its competing phases and elements may have used any of our builds. Put on one zero, their energies agreed within 0.13 meV per atom in nine of ten, but about one magnetic run in fifty ended in another state."}, "notes": ["A learned potential took the relaxation's first steps, and DFT finished it. No distortion of lower symmetry was looked for, except any that an order of spins or orbitals brings, so the crystal may be unstable against one.", "The hull is built from a list of measured and predicted phases of these elements, in the same method. Most of those were relaxed by a learned potential and then loosely by DFT, which in a few left the potential's cell as it was.", "In our tests the cohesive energies of 22 transition metals missed by 0.4 eV per atom on average, and a compound carries its elements' errors in proportion.", "The states at the Fermi level are averaged over about 0.1 eV.", "A label such as Zr1 counts that element's sites, in the structure's order.", "The formation energy is relative to ω-Zr (lower in r²SCAN than its usual form), ferromagnetic fcc Co (lower in r²SCAN than its usual form) and hcp Ru.", "Our list of phases has no other structure of this formula, so none was compared.", "r²SCAN puts the magnetic metals Cr, Fe and Co too low in energy beside many of their compounds, so one that has been made can seem unstable, most of all where that element is among its competing phases. In our tests, the formation energies of CoSb, Co₂P, Zr₂Co, HfCo₂, FeGe, FeSi and Cr₃Si lay about 0.1 to 0.2 eV per atom above measured ones, but those of Pt's alloys with Cr or Fe (CrPt₃, FePt, FePt₃ and Fe₃Pt) lay about as far below.", "r²SCAN can give a metal moments that are too large, or that the real one lacks, and can choose the wrong order."], "values": {"formation_energy_eV_per_atom": -0.577, "energy_above_hull_meV_per_atom": 9, "cohesive_energy_eV_per_atom": 6.31, "band_gap_eV": 0.0, "states_at_fermi_level_per_eV_per_atom": 0.45, "unenhanced_sommerfeld_coefficient_mJ_per_K2_per_mol_of_atoms": 1.05, "density_g_per_cm3": 8.66, "volume_Å3_per_atom": 17.08, "magnetic_order": "ferromagnetic", "kind_of_order_is_decided_in_this_method": true, "net_moment_μB_per_formula_unit": 1.19, "dimensions_of_bonding": 3, "is_polar": false, "nearest_neighbours_Å": {"Zr–Co": 2.79, "Zr–Ru": 2.81}, "neighbours": {"Zr1": "8 Ru at 2.81 Å and 6 Zr (4 at 3.24 and 2 at 3.28 Å)", "Zr2": "4 Co at 2.79 Å, 4 Ru at 2.82 Å and 6 Zr (1 at 3.20, 4 at 3.24 and 1 at 3.28 Å)", "Co": "8 Zr at 2.79 Å, 4 Co at 3.24 Å and 2 Ru at 3.25 Å", "Ru": "8 Zr (4 at 2.81 and 4 at 2.82 Å), 5 Ru (4 at 3.24 and 1 at 3.27 Å) and 1 Co at 3.25 Å"}, "lowest_mixture_of_other_formulas": [{"formula": "ZrRu", "space_group": "Pm-3m", "share_of_atoms": 0.667, "formation_energy_eV_per_atom": -0.72, "structure_is_from": "the Materials Project"}, {"formula": "ZrCo", "space_group": "Pm-3m", "share_of_atoms": 0.333, "formation_energy_eV_per_atom": -0.318, "structure_is_from": "the Materials Project"}], "energy_above_that_mixture_meV_per_atom": 9}, "structure": {"cell": {"a": 3.239, "c": 9.767}, "sites": [["Zr", "1a", 0, 0, 0], ["Zr", "2g", 0, 0, 0.3362], ["Co", "1d", 0.5, 0.5, 0.5], ["Ru", "2h", 0.5, 0.5, 0.1673]], "relaxed_in": "r²SCAN", "before_relaxation": {"source": "a calculated one from the Alexandria database", "space_group": "P4/mmm", "cell": {"a": 3.251, "c": 9.714}, "sites": [["Zr", "1a", 0, 0, 0], ["Zr", "2g", 0, 0, 0.3394], ["Co", "1d", 0.5, 0.5, 0.5], ["Ru", "2h", 0.5, 0.5, 0.1698]]}}, "run_times": {"relaxation_and_ground_state": ["The learned potential PET-OMat, first guess at the structure, which DFT may not use (6 atoms): 10 s on 4 vCPUs (AMD EPYC).", "r²SCAN single point, 13 runs: from 7 s (6 atoms, 324 k-points, light settings) to 31 s (12 atoms, 200 k-points, spin-polarised, light settings) on 4 vCPUs (AMD EPYC), summing to 3.8 min.", "r²SCAN single point, 4 runs (spin-polarised): from 17 s (12 atoms, 484 k-points) to 62 s (24 atoms, 242 k-points) on 16 vCPUs (AMD EPYC), summing to 2.0 min.", "r²SCAN relaxation, 4 runs (spin-polarised): from 12 s (6 atoms, 384 k-points, 5 steps) to 1.7 min (24 atoms, 242 k-points, 4 steps) on 16 vCPUs (AMD EPYC), summing to 2.4 min.", "r²SCAN single point with band energies (6 atoms, 968 k-points, bands at 205 k-points, spin-polarised): 12 s on 16 vCPUs (AMD EPYC).", "Together these used 90 vCPU-minutes."]}}